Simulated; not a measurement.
{"series": "Ions by the loss of Br from YBrₙ, in the gas", "what_changes": "the number of Br ligands, n", "about": "These values are gathered from the members' own records, and the series may have further members that aren't given here. A pair of members is compared in the methods that have both. The methods disagree on it if two put it in opposite orders, each by more than any stated margin, and it's otherwise too close to tell if one is within that margin. Signs are counted likewise. A percentage is null where the mean size is within the margin. Agreement between methods doesn't show that they're right.", "quantities": [{"quantity": "the threshold at 0 K of dissociative attachment, with the electron on what is lost, in eV", "methods_and_checks": ["A threshold is the least energy that an electron has to bring for the parts at rest, with no barrier or resonance calculated, and a negative one means that the step gives out energy. Single points in PySCF, in a triple-zeta basis with diffuse functions (quadruple zeta for CCSD(T)), on ωB97X-D3(BJ) structures, with a shared spin–orbit shift and, unless the value is vertical, zero-point energy. A member may never have been made. Each ion has the lowest form that any start reached. Other isomers weren't searched for, and may lie lower. Thresholds of attachment aren't checked against measurements."], "members": [{"member": "e⁻ + YBr → Y + Br⁻", "note": "One determinant may give only part of the spin–orbit lowering of the free Y, so thresholds that produce it may be too high.", "ωB97M-V": 1.21, "PBE0-D3(BJ)": 1.19, "r²SCAN-D4": 0.99, "B2GP-PLYP-D3(BJ)": 1.43, "CCSD(T)": 1.32}, {"member": "e⁻ + YBr2 → YBr + Br⁻", "ωB97M-V": 0.94, "PBE0-D3(BJ)": 1.24, "r²SCAN-D4": 1.46, "B2GP-PLYP-D3(BJ)": 1.14, "CCSD(T)": 0.92}, {"member": "e⁻ + YBr3 → YBr2 + Br⁻", "ωB97M-V": 1.39, "PBE0-D3(BJ)": 1.35, "r²SCAN-D4": 1.39, "B2GP-PLYP-D3(BJ)": 1.36, "CCSD(T)": 1.39}], "agreement": {"margin": 0.05, "all methods": {"on_each_member's_sign": {"agree": 3, "disagree": 0}, "on_each_pair's_order": {"agree": 0, "disagree": 3}}, "PBE0-D3(BJ) against ωB97M-V": {"on_each_member's_sign": {"agree": 3, "disagree": 0}, "on_each_pair's_order": {"agree": 2, "disagree": 0, "too_close_to_tell": 1}, "mean_difference": 0.08, "mean_absolute_difference_as_percent_of_the_mean_size": 10.2, "mean_absolute_difference_in_changes_between_members_as_percent_of_their_mean_size": 75.6}, "r²SCAN-D4 against ωB97M-V": {"on_each_member's_sign": {"agree": 3, "disagree": 0}, "on_each_pair's_order": {"agree": 1, "disagree": 2}, "mean_difference": 0.1, "mean_absolute_difference_as_percent_of_the_mean_size": 20.9, "mean_absolute_difference_in_changes_between_members_as_percent_of_their_mean_size": 164.4}, "B2GP-PLYP-D3(BJ) against ωB97M-V": {"on_each_member's_sign": {"agree": 3, "disagree": 0}, "on_each_pair's_order": {"agree": 2, "disagree": 1}, "mean_difference": 0.13, "mean_absolute_difference_as_percent_of_the_mean_size": 12.7, "mean_absolute_difference_in_changes_between_members_as_percent_of_their_mean_size": 55.6}, "CCSD(T) against ωB97M-V": {"on_each_member's_sign": {"agree": 3, "disagree": 0}, "on_each_pair's_order": {"agree": 3, "disagree": 0}, "mean_difference": 0.03, "mean_absolute_difference_as_percent_of_the_mean_size": 3.7, "mean_absolute_difference_in_changes_between_members_as_percent_of_their_mean_size": 28.9}}}, {"quantity": "the threshold at 0 K of dissociative ionisation, in eV", "methods_and_checks": ["A threshold is the least energy that an electron has to bring for the parts at rest, with no barrier or resonance calculated, and a negative one means that the step gives out energy. Single points in PySCF, in a triple-zeta basis with diffuse functions (quadruple zeta for CCSD(T)), on ωB97X-D3(BJ) structures, with a shared spin–orbit shift and, unless the value is vertical, zero-point energy. A member may never have been made. Each ion has the lowest form that any start reached. Other isomers weren't searched for, and may lie lower. The check that follows covers only the members that are marked as within it. On 16 measured thresholds of dissociative ionisation (of halomethanes, three hydrides and three carbonyls), ωB97M-V is off by a mean of 0.25 eV (2.1%), which passes the limit of 3% that was set beforehand, as do its trends."], "members": [{"member": "e⁻ + YBr → Y⁺ + Br + 2 e⁻", "note": "The methods disagree on the spin of Y⁺: the triplet is lower in PBE0-D3(BJ) and r²SCAN-D4, by up to 0.10 eV. The relaxed Y⁺ is taken as the singlet in every method. The spin–orbit shift, which is only rough for a transition metal's ions, is 0.16 eV for this value. Its own record has more doubts.", "ωB97M-V": 10.61, "PBE0-D3(BJ)": 10.7, "r²SCAN-D4": 10.48, "B2GP-PLYP-D3(BJ)": 10.78, "CCSD(T)": 10.7}, {"member": "e⁻ + YBr2 → YBr⁺ + Br + 2 e⁻", "ωB97M-V": 10.73, "PBE0-D3(BJ)": 10.82, "r²SCAN-D4": 10.91, "B2GP-PLYP-D3(BJ)": 10.84, "CCSD(T)": 10.8}, {"member": "e⁻ + YBr3 → YBr2⁺ + Br + 2 e⁻", "ωB97M-V": 11.15, "PBE0-D3(BJ)": 11.13, "r²SCAN-D4": 11.18, "B2GP-PLYP-D3(BJ)": 11.16, "CCSD(T)": 11.25}], "agreement": {"margin": 0.05, "all methods": {"on_each_member's_sign": {"agree": 3, "disagree": 0}, "on_each_pair's_order": {"agree": 3, "disagree": 0}}, "PBE0-D3(BJ) against ωB97M-V": {"on_each_member's_sign": {"agree": 3, "disagree": 0}, "on_each_pair's_order": {"agree": 3, "disagree": 0}, "mean_difference": 0.0533, "mean_absolute_difference_as_percent_of_the_mean_size": 0.6, "mean_absolute_difference_in_changes_between_members_as_percent_of_their_mean_size": 20.4}, "r²SCAN-D4 against ωB97M-V": {"on_each_member's_sign": {"agree": 3, "disagree": 0}, "on_each_pair's_order": {"agree": 3, "disagree": 0}, "mean_difference": 0.0267, "mean_absolute_difference_as_percent_of_the_mean_size": 1.0, "mean_absolute_difference_in_changes_between_members_as_percent_of_their_mean_size": 57.4}, "B2GP-PLYP-D3(BJ) against ωB97M-V": {"on_each_member's_sign": {"agree": 3, "disagree": 0}, "on_each_pair's_order": {"agree": 3, "disagree": 0}, "mean_difference": 0.0967, "mean_absolute_difference_as_percent_of_the_mean_size": 0.9, "mean_absolute_difference_in_changes_between_members_as_percent_of_their_mean_size": 29.6}, "CCSD(T) against ωB97M-V": {"on_each_member's_sign": {"agree": 3, "disagree": 0}, "on_each_pair's_order": {"agree": 3, "disagree": 0}, "mean_difference": 0.0867, "mean_absolute_difference_as_percent_of_the_mean_size": 0.8, "mean_absolute_difference_in_changes_between_members_as_percent_of_their_mean_size": 5.6}}}, {"quantity": "the threshold at 0 K of dissociative attachment, with the electron on what remains, in eV", "methods_and_checks": ["A threshold is the least energy that an electron has to bring for the parts at rest, with no barrier or resonance calculated, and a negative one means that the step gives out energy. Single points in PySCF, in a triple-zeta basis with diffuse functions (quadruple zeta for CCSD(T)), on ωB97X-D3(BJ) structures, with a shared spin–orbit shift and, unless the value is vertical, zero-point energy. A member may never have been made. Each ion has the lowest form that any start reached. Other isomers weren't searched for, and may lie lower. Thresholds of attachment aren't checked against measurements."], "members": [{"member": "e⁻ + YBr2 → YBr⁻ + Br", "ωB97M-V": 3.56, "PBE0-D3(BJ)": 3.65, "r²SCAN-D4": 3.67, "B2GP-PLYP-D3(BJ)": 3.8, "CCSD(T)": 3.51}, {"member": "e⁻ + YBr3 → YBr2⁻ + Br", "ωB97M-V": 2.92, "PBE0-D3(BJ)": 3.15, "r²SCAN-D4": 3.42, "B2GP-PLYP-D3(BJ)": 2.98, "CCSD(T)": 2.89}], "agreement": {"margin": 0.05, "all methods": {"on_each_member's_sign": {"agree": 2, "disagree": 0}, "on_each_pair's_order": {"agree": 1, "disagree": 0}}, "PBE0-D3(BJ) against ωB97M-V": {"on_each_member's_sign": {"agree": 2, "disagree": 0}, "on_each_pair's_order": {"agree": 1, "disagree": 0}, "mean_difference": 0.16, "mean_absolute_difference_as_percent_of_the_mean_size": 4.9, "mean_absolute_difference_in_changes_between_members_as_percent_of_their_mean_size": 21.9}, "r²SCAN-D4 against ωB97M-V": {"on_each_member's_sign": {"agree": 2, "disagree": 0}, "on_each_pair's_order": {"agree": 1, "disagree": 0}, "mean_difference": 0.305, "mean_absolute_difference_as_percent_of_the_mean_size": 9.4, "mean_absolute_difference_in_changes_between_members_as_percent_of_their_mean_size": 60.9}, "B2GP-PLYP-D3(BJ) against ωB97M-V": {"on_each_member's_sign": {"agree": 2, "disagree": 0}, "on_each_pair's_order": {"agree": 1, "disagree": 0}, "mean_difference": 0.15, "mean_absolute_difference_as_percent_of_the_mean_size": 4.6, "mean_absolute_difference_in_changes_between_members_as_percent_of_their_mean_size": 28.1}, "CCSD(T) against ωB97M-V": {"on_each_member's_sign": {"agree": 2, "disagree": 0}, "on_each_pair's_order": {"agree": 1, "disagree": 0}, "mean_difference": -0.04, "mean_absolute_difference_as_percent_of_the_mean_size": 1.2, "mean_absolute_difference_in_changes_between_members_as_percent_of_their_mean_size": 3.1}}}]}